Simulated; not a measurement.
{"film": "amorphous In–Ga oxide (In:Ga = 2:1)", "defect": "an oxygen vacancy", "method": "Plane-wave PAW DFT in VASP 6.6.1, with the potentials In_d, Ga_d_GW, Zn, O and H, at 450 eV, in a periodic amorphous cell of about 72 metal atoms, made self-consistent at the one k-point (¼, ¼, ¼). Each run begins with a rough one in PBEsol, which in a charged cell gives a BRMIX warning, as it starts from neutral atoms. Every run is a single point at a structure that r²SCAN relaxed in our DFT code, in a cell that a learned potential had quenched. A defect's structure is a minimum from a search about one site. It needn't be the lowest there, nor its charge the stable one. The cell has one defect for about 100 O, and a uniform background cancels any charge. Its O are matched to the perfect film's by the least movement, which also names any vacant site, and a distance from the defect is from the nearest of that site and its H. r²SCAN and LAK are meta-GGAs, and HSE06 is a screened hybrid. A quadrupole coupling, as NMR sees it, is C_Q = eQV_zz/h, where V_zz is the largest principal value in size of the electric field gradient at the nucleus, with the atoms at rest and no spin. η is that tensor's asymmetry, from 0 to 1, and near 1 the sign of C_Q means little. Q is 2.85783 for ²H, −25.58 for ¹⁷O, 772 for ¹¹⁵In, 107 for ⁷¹Ga and 122 for ⁶⁷Zn, in mb (Pyykkö, Mol. Phys. 116, 1328, 2018), the last good to 8%. The cores are frozen, so their polarisation is left out. The atoms described are any H, any hydroxyl's O, the nearest metal to any H on metal and, where electrons are trapped, the nearby metal or pair of metals whose spheres gain most s electrons in r²SCAN. Beside an H, those must also match the metals that hold the electrons in our DFT code. If that leaves no O or no metal, the most changed one is added, which is that within 4 Å whose 1s level the defect moves most, up or down. In, Ga and Zn count as bonded to O within 2.65, 2.35 and 2.5 Å, and to H within 2.45, 2.2 and 2.25, and H to O within 1.3.", "film's_making": "The film is modelled by 8 cubic, periodic and stoichiometric cells of 180 atoms, with no surface and no hydrogen of their own. A learned potential cooled each from a melt, at 10 K/ps from 1,900 to 700 K, at no pressure. r²SCAN relaxed the cells to zero pressure, though a cube keeps a shear stress of about 1 GPa, and aged them: it put a vacancy (neutral, and +2) or a proton at each O, or a hydride beside each metal atom, relaxed, undid that and relaxed again, and kept any form that was over 0.04 eV lower with no O–O or metal–metal bond. A wider search can still find lower ones. A sputtered or ALD film isn't made so, and its structure may differ.", "known_errors": "Against PySCF's r²SCAN with all electrons in 11 small molecules, the gradients at In, Ga and Zn were on average 10 to 12% too small with the usual potentials, and 2 to 4% with semicore ones, which free the next s and p shells. With either they were about 4% too small at O, and 3% too large at H. In four cells of amorphous InGaZnO₄, semicore potentials raised In's by 10%, Ga's by 9% and Zn's by 4%. No value here is corrected for that. In five defects' cells with the usual potentials, a cutoff of 600 eV or four k-points moved an element's in r²SCAN by under 1% on average. No larger cell was tried, and no second code has repeated a film.", "lab_check": "Against seven measured couplings of Zn, Ga and O in crystalline oxides and hydroxides, r²SCAN's median miss was 20%, which misses our bar of 15%, LAK's 20% and HSE06's 18%. r²SCAN's were 20 to 26% too small at three Ga, 43% at the one Zn, and up to 17% too large at three O. With semicore potentials, which we tried afterwards, its median miss was 18%. We found none at In or H, or in a film.", "series": "Quadrupole couplings: oxygen vacancies in amorphous In–Ga oxide (In:Ga = 2:1)", "cell": {"name": "cell 2, site 101", "atoms_with_no_defect": "In48 Ga24 O108", "side_Å": 13.15, "film's_density_g/cm³": 6.44}, "charge": "0", "metals_about_the_vacant_site_in_the_perfect_film": "In2Ga", "atoms_within_4_Å_of_the_defect_or_described_below,_by_their_numbers_in_this_cell,_xyz_in_Å": "the vacant site: 0.00 0.00 0.00; In 35: -0.48 0.63 1.28; In 6: 1.14 -1.41 0.00; Ga 69: -1.33 -0.02 -1.40; O 111: -1.64 1.45 -0.31; O 162: -0.06 -1.38 -1.89; O 145: -2.37 -0.45 1.34; O 151: -0.89 1.03 -2.83; O 120: 0.39 2.80 1.42; O 178: 2.80 -0.94 1.27; O 91: 2.29 0.27 -2.29; O 173: 2.72 1.81 0.25; O 108: -2.68 -1.20 -1.69; O 77: -0.17 0.75 3.32; Ga 64: 2.38 1.97 -1.56; O 155: 0.48 -3.39 0.56; In 40: -1.09 3.03 -1.50; O 174: 0.99 3.04 -2.01; O 87: 2.60 -2.58 -1.22; In 44: 0.93 0.02 -3.87; O 88: -2.23 -3.12 1.07", "about_this_form": ["In r²SCAN this form's highest filled level lies 0.3 to 0.7 eV under the conduction edge. "], "nuclei": [{"nucleus": "¹⁷O of atom 162", "is": "the most changed O within 4 Å", "neighbours_(and_how_many_O_each_metal_has)": "Ga at 1.92 Å (4 O), Ga at 1.93 Å (6 O), In at 2.23 Å (4 O), In at 2.62 Å (7 O)", "from_the_defect_Å": 2.34, "in_the_perfect_film": "Ga at 1.91 Å (6 O), Ga at 1.93 Å (5 O), In at 2.16 Å (5 O)", "moved_from_there_Å": 0.79, "in_the_perfect_film_in_r²SCAN": {"C_Q_MHz": 3.92, "η": 0.58}, "C_Q_MHz": {"r²SCAN": 3.81, "LAK": 3.61, "HSE06": 3.93}, "η": {"r²SCAN": 0.47, "LAK": 0.45, "HSE06": 0.44}}, {"nucleus": "¹¹⁵In of atom 6", "is": "a metal with a share of the trapped electrons", "neighbours": "O at 2.14, 2.16, 2.23 and 2.24 Å; nearest metal In at 2.90 Å", "from_the_defect_Å": 1.81, "in_the_perfect_film": "O at 2.03, 2.10, 2.14, 2.16 and 2.16 Å; nearest metal Ga at 3.11 Å", "moved_from_there_Å": 0.26, "s_electrons_gained_in_r²SCAN": 0.11, "in_the_perfect_film_in_r²SCAN": {"C_Q_MHz": 287, "η": 0.32}, "C_Q_MHz": {"r²SCAN": 274, "LAK": 279, "HSE06": 290}, "η": {"r²SCAN": 0.36, "LAK": 0.45, "HSE06": 0.4}}, {"nucleus": "¹¹⁵In of atom 35", "is": "a metal with a share of the trapped electrons", "neighbours": "O at 2.07, 2.13, 2.17 and 2.34 Å; nearest metal Ga at 2.88 Å", "from_the_defect_Å": 1.51, "in_the_perfect_film": "O at 2.08, 2.11, 2.14, 2.17, 2.18 and 2.30 Å; nearest metal Ga at 2.85 Å", "moved_from_there_Å": 0.77, "s_electrons_gained_in_r²SCAN": 0.11, "in_the_perfect_film_in_r²SCAN": {"C_Q_MHz": -157, "η": 0.9}, "C_Q_MHz": {"r²SCAN": -203, "LAK": -198, "HSE06": -208}, "η": {"r²SCAN": 0.8, "LAK": 0.94, "HSE06": 0.89}}], "other_atoms_within_4_Å": {"columns": "the atom (and its neighbours), its distance from the defect in Å, C_Q in MHz in the perfect film in r²SCAN, the same here in r²SCAN, LAK and HSE06, and η here in r²SCAN", "rows": ["Ga 69 (4 O) 1.93 16.6 22.7 22.7 23.5 0.75", "O 111 (In2Ga) 2.21 2.22 -3.52 -3.32 -3.65 0.86", "O 145 (In2Ga) 2.76 3.03 4.06 3.80 4.20 0.15", "O 151 (In2Ga2) 3.14 4.00 2.98 2.85 3.09 0.93", "O 120 (In3Ga) 3.16 1.37 1.22 1.14 1.30 0.46", "O 178 (In2Ga) 3.21 5.27 5.00 4.61 5.30 0.41", "O 91 (In2Ga) 3.26 4.37 4.48 4.23 4.69 0.22", "O 173 (InGa2) 3.28 6.03 5.51 5.28 5.65 0.06", "O 108 (In2Ga2) 3.39 -2.54 -2.99 -2.84 -3.09 0.92", "O 77 (In4) 3.41 -2.12 2.34 2.09 2.48 0.39", "Ga 64 (4 O) 3.46 13.9 -11.9 -12.1 -12.5 0.89", "O 155 (In2Ga) 3.47 5.76 5.77 5.40 6.05 0.27", "In 40 (6 O) 3.55 -193 -188 -188 -199 0.78", "O 174 (In2Ga) 3.78 5.84 5.60 5.26 5.84 0.71", "O 87 (In3Ga) 3.86 -1.92 3.02 2.92 3.09 0.65", "In 44 (7 O, was 6 O) 3.98 -234 -251 -250 -263 0.66", "O 88 (InGa3) 3.98 -2.47 2.43 2.31 2.48 0.89"]}, "run_times": ["r²SCAN ground state, with core levels and field gradients, in VASP, 2 runs (179 to 180 atoms): 679 to 943 s each on 16 vCPUs (AMD EPYC, Intel Xeon).", "LAK ground state, with core levels and field gradients, in VASP (179 atoms): 865 s on 16 vCPUs (AMD EPYC).", "HSE06 ground state, with core levels and field gradients, in VASP (179 atoms): 2,884 s on 16 vCPUs (Intel Xeon)."]}